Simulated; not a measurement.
{"formula": "Rb4P2S6", "space_group": "P2_1/c", "property": "effective masses", "method": {"name": "r²SCAN+rVV10 without spin–orbit coupling or phonons, as the bare bands' conductivity masses, averaged over each edge's carriers at 300 K", "program": "Our DFT code and BoltzTraP2 26.3.1", "known_error": "We have no test on bands as narrow as its holes', whose masses depend strongly on the functional, and whose real carriers often hop as small polarons, while in our tests the electrons' masses of 12 semiconductors were 8% off HSE06's."}, "notes": ["A carrier's mass is the harmonic mean over directions.", "The distance to the next band is the least at one k-point, among the states within 0.1 eV of the edge.", "Values are capped at 50 mₑ. A heavier mass is only rough, and the interpolation's noise can make it far too light.", "Coordinates of k are in the reciprocal axes of the conventional cell.", "The remaining notes are on the crystal's structure and ground state.", "The gap in r²SCAN+rVV10 is typically 20 to 30% too narrow, by our tests."], "values": {"electron_mass_mₑ": 1.7, "electron_masses_by_direction_mₑ": {"at 2° from c": 1.1, "along b": 1.2, "at 2° from the normal to the bc plane": 32}, "electron_density_of_states_mass_mₑ": 3.1, "effective_density_of_conduction_states_at_300_K_per_cm3": 1.4e+20, "conduction_bottom_at": "near k = (0.27, 0, −0.23)", "distance_to_the_next_conduction_band_eV": 0.08, "hole_mass_mₑ": 7.2, "hole_masses_by_direction_mₑ": {"along c": 3.0, "along b": 14, "normal to the bc plane": "over 50"}, "hole_density_of_states_mass_mₑ": 7.0, "effective_density_of_valence_states_at_300_K_per_cm3": 4.7e+20, "valence_top_at": "near k = (0.17, 0, −0.5)", "distance_to_the_next_valence_band_eV": 0.0}, "structure": {"cell": {"a": 13.408, "b": 12.209, "c": 8.697, "beta": 92.32}, "sites": [["Rb", "4e", 0.0692, 0.1844, 0.3783], ["Rb", "4e", 0.2116, 0.6301, 0.7663], ["Rb", "4e", 0.3271, 0.569, 0.3428], ["Rb", "4e", 0.3957, 0.229, 0.2117], ["P", "4e", 0.069, 0.5016, 0.4281], ["P", "4e", 0.4302, 0.5363, 0.9406], ["S", "4e", 0.0317, 0.0603, 0.7193], ["S", "4e", 0.1036, 0.6637, 0.4207], ["S", "4e", 0.1749, 0.0897, 0.0438], ["S", "4e", 0.3152, 0.0626, 0.4959], ["S", "4e", 0.4153, 0.6902, 0.0264], ["S", "4e", 0.4537, 0.5394, 0.7114]], "relaxed_in": "r²SCAN+rVV10", "starting_structure": "a calculated one from the Materials Project"}, "ground_state": {"method": "r²SCAN+rVV10", "program": "our DFT code", "energy_above_hull_meV_per_atom": 0, "magnetic_order": "none"}, "notes_on_the_results": {"notes": ["Holes, whose edge lies at a point near k = (0.17, 0, −0.5): 2.99 mₑ along c, 14.2 along b and 73 normal to the bc plane, with a harmonic mean of 7.17. Their density-of-states mass, with all bands and valleys, is 7.04 mₑ. At the edge's own wavevector, the next band lies 0.01 eV lower. Among the states within 0.1 eV of the edge, that vertical distance falls to zero.", "The remaining notes are on the crystal's structure and ground state.", "An estimate puts this formula's other structure higher. It rests on a stored DFT result in VASP's r²SCAN, shifted by a fit to the scale of our DFT code's r²SCAN+rVV10. Only the shift depends on a structure that a learned potential relaxed."]}, "run_times": {"this_property": ["Our DFT code, r²SCAN+rVV10 single point with band energies, 7 runs (48 atoms, 12 k-points): from 13 s (bands at 2 k-points) to 3.2 min (bands at 320 k-points) on 16 vCPUs (AMD EPYC), summing to 12 min.", "BoltzTraP2, band interpolation and Boltzmann transport (48 atoms, 20 bands, 564 irreducible k-points): 11 s on 4 vCPUs (AMD EPYC).", "Together these used 3.1 vCPU-hours."]}}